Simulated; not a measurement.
{"formula": "LaSnO", "space_group": "P4/nmm", "property": "Mössbauer parameters", "of": {"nucleus": "119Sn"}, "method": {"name": "r²SCAN", "program": "dft", "known_error": "In our tests its isomer shifts missed 27 measured ones by 0.12 mm/s on average, and its splittings were typically a quarter off, and too large for tin(II)."}, "notes": ["The parameters are for atoms at rest. Velocities are for the γ ray of 23.87 keV. The splitting has the sign of eQVzz, for the excited level's tabulated quadrupole moment Q of −132 mb (Stone, IAEA, INDC(NDS)-0833, 2021).", "The isomer shift is against CaSnO₃ or SnO₂, from the density at the nucleus by a straight line that is fitted to the measured shifts of 27 sites. How well it ranks similar crystals hasn't been tested.", "Spin–orbit coupling is left out, which can move the gradients at and beside Sn. In our tests it moved some heavy elements' by next to nothing, and Bi's in Bi₂Se₃ by over half."], "values": {"sites": {"Sn": {"isomer_shift_mm_per_s": 2.29, "quadrupole_splitting_mm_per_s": 1.97, "Vzz_1e21_V_per_m2": -23.7, "asymmetry": 0, "Vzz_axis": "along c"}}}, "structure": {"origin_choice": 2, "cell": {"a": 4.091, "c": 8.41}, "sites": [["La", "2c", 0.25, 0.25, 0.1432], ["Sn", "2c", 0.25, 0.25, 0.5702], ["O", "2a", 0.75, 0.25, 0]], "relaxed_in": "r²SCAN", "starting_structure": "a calculated one from the Alexandria database"}, "ground_state": {"method": "r²SCAN", "program": "dft", "energy_above_hull_meV_per_atom": 0, "magnetic_order": "none"}, "notes_on_the_results": {"notes": ["By Löwdin's projections, Sn's valence shell holds 1.54 s and 2.72 p electrons, of which the p orbital along the axis of Vzz holds 1.14 electrons, and the two across it 0.79 each on average. These counts move charge from anions to cations, so they compare only between sites with like neighbours, and to about 0.03 electron. In our tests such counts followed large changes of a gradient, but not always those of about 10%. In a few test crystals an s electron was worth about +3.6 mm/s of shift, and a p electron −0.4."]}, "run_times": {"this_property": ["r²SCAN single point with electric field gradients (6 atoms, 2,744 k-points): 8 s on 16 vCPUs (AMD EPYC).", "r²SCAN single point with electric field gradients (6 atoms, 1,280 k-points): 17 s on 4 vCPUs (AMD EPYC).", "r²SCAN single point (6 atoms, 576 k-points): 19 s on 4 vCPUs (Intel Xeon).", "Together these used 4.5 vCPU-minutes."]}}